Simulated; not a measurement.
{"formula": "Sc3Cu8In", "space_group": "P3m1", "property": "orbital make-up of the electronic states", "method": {"name": "r²SCAN, with Löwdin's projections of the states", "program": "our DFT code", "known_error": "In our tests on 61 crystals, our DFT code and VASP agreed within 0.05 eV on a centre and 1 point on a share nine times in ten, but another choice of orbitals often changes a share by 10 to 60% of itself, and typically moves a centre by 0.1 eV, or by 0.3 for an early metal's d and 0.7 for a metal's p."}, "notes": ["Our DFT code projects the states on free atoms' orbitals, made orthogonal by Löwdin's method, and our own script averages over energy, so counts and shares are approximate.", "A shell's centre is the mean energy of the middle 80% of its filled states, over all its element's atoms, and its marks are the means around their 10% and 90% points. Its count includes its share of the bonds, so a formally empty shell has one too.", "Energies are from the Fermi level, and states are counted down to −12 eV, or −17 for Sc 3d, In 5s and In 5p. A shell may have gaps between its marks, so its centre is a mean and needn't be a level. Weight in a distant band can pull a mark far out, and the centre too.", "Densities of states are of both spins, and are converged to about 5%, except beside narrow peaks and in dips. Those at the Fermi level are averaged over about 0.1 eV, so beside a steep edge they take in its tail.", "The rest of the states lies in shells that aren't named, such as most elements' outer s, or in no orbital, as between the atoms. Most metals' empty p shells aren't projected on, so their neighbours' counts and shares take in part of that weight.", "The d shell of Sc is wide enough to take in part of the neighbours' states, so its weight in the filled states and at the Fermi level can be too high.", "These states are calculated without spin–orbit coupling, which would split In 5p."], "values": {"filled_shells": {"Sc 3d": {"electrons_per_atom": 1.9, "centre_eV": -2.18, "lower_mark_eV": -5.0, "upper_mark_eV": -0.2}, "Cu 3d": {"electrons_per_atom": 9.7, "centre_eV": -3.33, "lower_mark_eV": -4.4, "upper_mark_eV": -2.2}, "In 5s": {"electrons_per_atom": 1.3, "centre_eV": -6.31, "lower_mark_eV": -8.7, "upper_mark_eV": -1.8}, "In 5p": {"electrons_per_atom": 2.9, "centre_eV": -3.23, "lower_mark_eV": -6.4, "upper_mark_eV": -0.6}}, "states_at_the_fermi_level_per_eV_per_atom": 0.52, "mean_states_per_eV_per_atom_in_ranges_from_the_fermi_level": {"−1.5 to 0 eV": 0.47, "−0.3 to 0 eV": 0.48, "0 to 0.3 eV": 0.54, "0 to 1.5 eV": 0.68}, "shares_at_the_fermi_level_percent": {"Sc 3d": 46, "Cu 3d": 15, "In 5p": 6, "In 5s": 1, "the rest": 32}, "states_at_the_fermi_level_per_eV_per_atom_of_its_element": {"Sc 3d": 0.97, "Cu 3d": 0.12, "In 5s": 0.039, "In 5p": 0.36}}, "structure": {"cell": {"a": 4.984, "c": 8.157}, "sites": [["Sc", "1a", 0, 0, 0], ["Sc", "1a", 0, 0, 0.3802], ["Sc", "1b", "1/3", "2/3", 0.5188], ["Cu", "1c", "2/3", "1/3", 0.4426], ["Cu", "1c", "2/3", "1/3", 0.9439], ["Cu", "3d", 0.4981, 0.5019, 0.1976], ["Cu", "3d", 0.8349, 0.1651, 0.6917], ["In", "1b", "1/3", "2/3", 0.8911]], "relaxed_in": "r²SCAN", "starting_structure": "a calculated one from the Alexandria database"}, "ground_state": {"method": "r²SCAN", "program": "our DFT code", "energy_above_hull_meV_per_atom": 31, "magnetic_order": "none"}, "notes_on_the_results": {"notes": ["Within 1.5 eV of the Fermi level the density of states, per eV and atom and averaged over about 0.1 eV, is highest (1.24) at +0.70 eV. It stays above half of that from +0.53 to +0.88 eV. Within 1.5 eV of the Fermi level it is lowest (0.35) at the lower end of that range."]}, "run_times": {"this_property": ["Our DFT code, r²SCAN single point with density of states (12 atoms, 320 k-points, 1,800-point k-mesh for the density of states): 47 s on 16 vCPUs (AMD EPYC)."]}}